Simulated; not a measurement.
{"formula": "ZnO", "space_group": "P6_3mc", "property": "relaxed structure and ground state", "method": {"name": "PBE", "program": "VASP 6.6.1", "in_general": "The crystal is relaxed with density functional theory in VASP, a plane-wave PAW code, using PBE, a GGA functional, with spin. DFT starts from a learned potential's guess (PET-MAD or PET-OMat) where that lies near the starting structure, and from the starting structure too where the guess goes far. A few collinear magnetic orders are tried wherever a moment survives, and the relaxation keeps the starting symmetry unless such an order lowers it. All this is at 0 K, for perfectly ordered crystals, without zero-point energy, spin–orbit coupling, a Hubbard U or long-range dispersion forces. VASP gives the energies, forces and stresses, and our own optimiser moves the atoms and the cell, with the stress corrected for the finite cutoff."}, "values": {"volume_Å3_per_atom": 12.35, "density_g_per_cm3": 5.47, "formation_energy_eV_per_atom": -1.423, "band_gap_eV": 0.74, "least_direct_gap_eV": 0.74, "magnetic_order": "none"}, "structure": {"cell": {"a": 3.282, "c": 5.298}, "sites": [["Zn", "2b", "1/3", "2/3", 0], ["O", "2b", "1/3", "2/3", 0.3791]], "relaxed_in": "PBE", "starting_structure": "a measured one from the Crystallography Open Database", "before_relaxation": {"space_group": "P6_3mc", "cell": {"a": 3.249, "c": 5.206}, "sites": [["Zn", "2b", "1/3", "2/3", 0], ["O", "2b", "1/3", "2/3", 0.379]]}}, "measured": ["Measured at 298 K: a = 3.249 Å and c = 5.206 Å (Schreyer et al., Journal of Applied Crystallography, 2014; COD 2300450). The relaxed volume is 3.8% larger. In the measured cell, the relaxed fractional coordinates put every atom within 0.01 Å of its measured place."], "notes_on_the_results": {"notes": ["Relaxed ZnO: space group P6_3mc, 4 atoms in the primitive cell, 12.35 Å³ per atom, 5.47 g/cm³", "Neighbours: Zn has 4 O (3 at 2.00 and 1 at 2.01 Å) [ZnO₄ tetrahedron]. O has 4 Zn (3 at 2.00 and 1 at 2.01 Å). The shortest Zn–Zn distance is 3.26 Å.", "Formation energy: −1.423 eV per atom, from hcp Zn (space group P6_3/mmc) and O₂ molecules.", "Magnetism: no moments survive from a start with parallel spins.", "Band gap (PBE): 0.74 eV, direct, at Γ."]}, "run_times": {"this_calculation": ["VASP, PBE single point, 3 runs (4 atoms): from 10 s (144 k-points, spin-polarised, light settings) to 14 s (600 k-points) on 16 vCPUs (AMD EPYC), summing to 36 s.", "The learned potential PET-OMat, finite-difference Hessian to precondition DFT's relaxation (4 atoms): 13 s on 4 vCPUs (AMD EPYC).", "VASP, PBE relaxation (4 atoms, 245 k-points, 3 steps): 14 s on 16 vCPUs (Intel Xeon).", "VASP, PBE single point with band energies (4 atoms, 486 k-points, bands at 191 k-points): 25 s on 16 vCPUs (AMD EPYC).", "Together these used 21 vCPU-minutes."]}}